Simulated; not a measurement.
{"title": "Diffusion of Sn through ε-TaN, by Ta vacancies", "series": ["Guests in ε-TaN, on the Ta site", "Sn in conducting nitrides, on a metal's site"], "method": "Plane-wave PAW DFT in our DFT code, in a neutral periodic cell of the ideal crystal, of fixed size, at 0 K, with no zero-point energy or spin–orbit coupling. The learned potentials PET-MAD-S 1.6 and PET-OMat-S 1.0 proposed starting structures, and give none of the values. r²SCAN relaxed them with quicker settings: a 2×2×2 k-mesh, a smearing of 0.2 eV, coarser grids, larger cores for a host's late metals, and plane waves that fade out around 390 eV. r²SCAN's energies are single points at those structures, on a 5×4×4 mesh (interpolated from a coarser one) with that cutoff at 510 eV and a search for lower electronic and magnetic states, and are extrapolated from a smearing of 0.1 eV to none. PBEsol, RPBE and optB86b-vdW gave single points on the coarse mesh, with spin only where r²SCAN has moments and with those structures stretched to each one's own lattice, and take r²SCAN's correction for the mesh. Tantalum has 13 valence electrons.", "search": "As the barrier was high, each potential led a search of its own. In the one that is kept, the potential found 29 forms and tried 200 paths between them. Over both, r²SCAN made 70 relaxations, screened the saddles that could matter by single points, and made 52 climbing-image elastic bands, from bent starts. No saddle's vibrations were calculated. The search allows one vacancy, within 6.1 Å of the guest, and at most one host atom on a wrong site, so it leaves out clusters of vacancies. This is diffusion through the perfect lattice, while in a real film grain boundaries are often much faster.", "definitions": "The migration barrier is the highest saddle of the lowest path found on which the guest can travel without end, over the defect's lowest form. The pair has to travel as a whole, so the vacancy must also get round the guest, or leave it and come back. A binding energy is positive where the two attract. The activation energies are the highest saddle over the lone guest on its site, with and without the cost of making the vacancy, and hold at low temperature while few guests are paired. But where a vacancy costs less than the binding energy, most guests on these sites are paired in equilibrium, so the one with equilibrium vacancies counts from the pair, and equals the migration barrier. Clusters aren't allowed for. A guest that prefers another sort of site has to pay that difference too. A removed host atom goes to a reservoir at either of two limits. Each is where the host meets that pure element (body-centred cubic Ta; N₂ gas) or, if that comes first, where the other element's vacancies cost nothing. Each method has its own limits, which are named as in r²SCAN. These are outer bounds, which ignore antisites, the host's other compounds and any that the guest would form. A relaxation volume is by how much the defect would swell the crystal at a fixed shape (which the bulk modulus also assumes), and directions are on the conventional cell's three axes.", "known_errors": "Against measurements, the main method's activation energies with equilibrium vacancies, taken at a pure element's chemical potential or midway between the two and not at these records' narrower limits, were 51% off on average (2.25 eV, and at worst 101% too high, for Mo in MoSi₂) for 10 cases in TiC, ZrC, NbC, NiAl, MoSi₂, TiSi₂, CoSi₂ and TiN, and 9 were too high. That misses our mark for the values. The other functionals erred alike. The cell's size and the search's limits explain a part. The rest, which wasn't tested, is probably that real samples are off stoichiometry, and diffuse by clusters of defects or along boundaries. So diffusion in a real film may be many decades faster. The barrier wasn't checked apart from the other terms. In tests, a final mesh 1.6 times as dense moved 9 barriers by 0.01 eV on average (0.4% of their size, and 0.03 eV at most), and 21 vacancies' formation energies by 0.03 eV on average (1.4% of their size, and 0.13 eV at most). Cells of twice the size moved 14 barriers by 0.09 eV on average (3.0% of their size, and 0.39 eV at most), and 12 vacancies' formation energies by 0.07 eV on average (2.3% of their size, and 0.29 eV at most). VASP in our DFT code's place moved 7 barriers by 0.01 eV on average (0.3% of their size, and 0.02 eV at most), and 4 vacancies' formation energies by 0.01 eV on average (0.3% of their size, and 0.02 eV at most). The search can miss a lower path or form. Of 53 routes that a test searched again, twice as hard and with other potentials, 4 ended with a saddle or a resting form over 0.1 eV lower, and 2 with one that much higher, by up to 23% of the barrier. Binding energies are less sure in proportion. The denser mesh moved 7 of them by 0.03 eV on average (9% of their size, and 0.06 eV at most), and the larger cells moved 10 by 0.04 eV (10%, and 0.14 eV at most).", "host": {"name": "ε-TaN", "structure": "the hexagonal ε phase", "space_group": "P-62m (189)", "r²SCAN lattice constants, Å": [5.201, 5.201, 2.909], "r²SCAN bulk modulus, GPa": 324, "supercell": "270 sites, at least 14.55 Å from their images", "formation energy, eV per atom": {"r²SCAN": -1.35, "PBEsol": -1.34, "RPBE": -0.98, "optB86b-vdW": -1.34}, "r²SCAN mean Bader charges, e": {"Ta": 1.72, "N": -1.72}, "r²SCAN chemical potentials, in eV from the pure elements'": {"Ta-rich": {"Ta": 0.0, "N": -2.7}, "N-rich": {"Ta": -2.7, "N": 0.0}}}, "values": {"migration barrier, eV": {"r²SCAN": 4.74, "PBEsol": 4.58, "RPBE": 4.46, "optB86b-vdW": 4.53}, "vacancy's formation energy, eV": {"against pure Ta": {"r²SCAN": 2.78, "PBEsol": 2.95, "RPBE": 2.15, "optB86b-vdW": 2.82}, "Ta-rich": {"r²SCAN": 2.78, "PBEsol": 2.95, "RPBE": 2.15, "optB86b-vdW": 2.82}, "N-rich": {"r²SCAN": 0.08, "PBEsol": 0.26, "RPBE": 0.19, "optB86b-vdW": 0.14}}, "activation energy with equilibrium vacancies, eV": {"Ta-rich": {"r²SCAN": 7.64, "PBEsol": 7.67, "RPBE": 6.73, "optB86b-vdW": 7.47}, "N-rich": {"r²SCAN": 4.94, "PBEsol": 4.98, "RPBE": 4.76, "optB86b-vdW": 4.79}}, "binding energy of the lowest pair, eV": {"r²SCAN": -0.12, "PBEsol": -0.14, "RPBE": -0.11, "optB86b-vdW": -0.13}, "activation energy at a fixed concentration of vacancies, eV": {"r²SCAN": 4.86, "PBEsol": 4.72, "RPBE": 4.58, "optB86b-vdW": 4.66}, "the path's highest hop that moves the guest": {"in which": "the guest moves 1.36 Å", "its top over the lowest pair, eV": {"r²SCAN": 1.09, "PBEsol": 0.77, "RPBE": 0.99, "optB86b-vdW": 0.84}}, "directions": "That barrier is for travel along [0 0 1] or any equivalent. A vacancy that goes further than 6.1 Å from the guest wasn't tried, and might open more directions at that barrier.", "migration barrier within the (0 0 1) plane or any equivalent (an upper bound), eV": {"r²SCAN": 5.46, "PBEsol": 5.73, "RPBE": 5.39, "optB86b-vdW": 5.6}, "migration barrier in all three dimensions (an upper bound), eV": {"r²SCAN": 5.88, "PBEsol": 6.15, "RPBE": 5.55, "optB86b-vdW": 6.01}, "agreement": "r²SCAN, PBEsol, RPBE and optB86b-vdW put the migration barrier from 4.46 to 4.74 eV, a spread of 6% of r²SCAN's value."}, "rates": {"about": "Each is log₁₀ of a rate in s⁻¹, as ν exp(−E/kT) with that functional's energy. ν is 3.4 THz, the frequency in a sine-shaped well of the limiting hop's r²SCAN height, length and mass. That leaves out the entropy and the number of equivalent hops, which can add two or more decades, and an error of 0.1 eV is 0.75 decades at 400 °C.", "one pair's passages over the highest saddle": {"100 °C": {"r²SCAN": -51.5, "PBEsol": -49.4, "RPBE": -47.7, "optB86b-vdW": -48.6}, "400 °C": {"r²SCAN": -23.0, "PBEsol": -21.8, "RPBE": -20.9, "optB86b-vdW": -21.4}, "800 °C": {"r²SCAN": -9.7, "PBEsol": -9.0, "RPBE": -8.4, "optB86b-vdW": -8.7}}}, "the lowest form, in r²SCAN": {"form": "The guest is on a site of Ta, 0.14 Å from its centre. Empty site: Ta (3.2 Å from the guest).", "guest's nearest atoms' distances, Å": {"N": [2.18, 2.25, 2.27]}, "guest's Bader charge, e": 0.78, "guest's Bader volume, Å³": 17.4, "guest's moment, μB": 0.0, "relaxation volume, Å³": 0.5, "atoms around the guest (x y z from it, Å)": "N -1.18 -1.83 0.07; N 2.25 0.13 0.02; N -1.07 2.00 0.01; Ta -0.01 0.13 -2.91; Ta 0.01 0.13 2.93; N 1.65 -2.56 0.07; N -3.14 0.13 0.02; Ta 0.00 -2.91 1.37; Ta -2.53 -1.42 -1.43; N 1.59 2.86 0.02; Ta 2.61 -1.43 -1.43; Ta -2.63 -1.40 1.48; Ta 2.66 -1.38 1.48; Ta -2.61 1.65 -1.44; Ta -2.60 1.65 1.47; Ta 2.65 1.64 -1.43; Ta 2.64 1.64 1.47; Ta 0.01 3.15 -1.44; Ta 0.01 3.15 1.47; N -1.01 -1.65 2.90; N -1.06 -1.60 -2.92"}, "the highest saddle, in r²SCAN": {"on a hop in which": "an atom of Ta moves 3.36 Å", "that atom's nearest atoms' distances, Å": {"N": [1.91, 2.19, 2.24, 2.25]}, "guest's nearest atoms' distances, Å": {"N": [2.14, 2.3, 2.37], "Ta": [2.64, 2.68]}, "guest's Bader charge, e": 0.45, "guest's Bader volume, Å³": 17.5, "guest's moment, μB": 0.0, "relaxation volume, Å³": 4.4, "atoms around the guest (x y z from it, Å)": "N -1.13 1.79 0.32; N 2.27 -0.19 0.31; N -1.06 -2.06 0.49; Ta 0.21 -1.40 2.23; Ta 0.00 -0.17 -2.67; N 1.57 2.54 0.33; Ta -0.01 2.89 -1.14; N -3.15 -0.16 0.34; Ta 2.64 1.34 -1.14; Ta -2.64 1.36 -1.13; N -1.03 1.61 -2.59; Ta -2.59 -1.68 -1.08; N 1.65 -2.84 0.30; N 2.06 -0.17 -2.59; Ta 0.02 -3.20 -1.00; N -1.00 -1.95 -2.54; Ta 2.67 -1.68 -1.15; Ta -0.05 2.89 1.80; Ta 2.64 1.30 1.77; Ta -2.62 1.35 1.81"}, "path": {"about": "Energies here are r²SCAN's with the quicker settings, over form A, which is the lowest with the final ones. These hops can be repeated without end, and each round advances the guest by 2.91 Å along [0 0 1] on average.", "forms": {"A": {"energy, eV": 0.0, "form": "The guest is on a site of Ta, 0.14 Å from its centre. Empty site: Ta (3.2 Å from the guest)."}, "B": {"energy, eV": 0.92, "form": "The guest is on a site of Ta, 0.1 Å from its centre. Empty site: Ta (2.8 Å from the guest)."}, "C": {"energy, eV": 0.7, "form": "The guest lies off the sites, 1.45 Å from the nearest. Empty sites: Ta (1.4 Å from the guest), Ta (1.5 Å from the guest)."}}, "hops": [{"from": "A", "to": "B", "in which": "an atom of Ta moves 3.36 Å", "top, eV": 4.76}, {"from": "B", "to": "C", "in which": "the guest moves 1.36 Å", "top, eV": 1.1}, {"from": "C", "to": "B", "in which": "the guest moves 1.36 Å", "top, eV": 1.1}, {"from": "B", "to": "A", "in which": "an atom of Ta moves 3.36 Å", "top, eV": 4.76}, {"from": "A", "to": "A", "in which": "an atom of Ta moves 2.7 Å", "top, eV": 4.35}]}, "run_times": ["r²SCAN relaxation of the perfect supercell, in our DFT code (270 atoms): 568 s on 16 vCPUs (AMD EPYC).", "r²SCAN single points at the full cutoff, on the fine mesh with a search for lower electronic states, and on the coarse mesh, in our DFT code, 2 runs (269 to 270 atoms): 63 to 91 s each on one H200.", "single points in PBEsol, RPBE, optB86b-vdW, in our DFT code, 3 runs (269 to 270 atoms): 1,193 to 4,563 s each on 8 vCPUs (AMD EPYC, Intel Xeon).", "relaxations of a reference crystal or molecule in each functional, in our DFT code, 8 runs (1 to 6 atoms): 5 to 84 s each on 8 vCPUs (AMD EPYC, Intel Xeon).", "a search for forms and paths with the learned potential PET-OMat-S 1.0, which only proposes structures (269 atoms): 3,971 s on 8 vCPUs (AMD EPYC).", "a stretch of the search for the lowest path, which is many r²SCAN relaxations and elastic bands, in our DFT code, 8 runs (269 atoms): 2,821 to 9,911 s each on 16 vCPUs (AMD EPYC, Intel Xeon).", "a stretch of the search for the lowest path, which is many r²SCAN relaxations and elastic bands, in our DFT code, 3 runs (269 atoms): 22 to 2,725 s each on one H100.", "a search for forms and paths with the learned potential PET-MAD-S 1.6, which only proposes structures (269 atoms): 6,424 s on 16 vCPUs (Intel Xeon).", "r²SCAN single points at the full cutoff, on the fine mesh with a search for lower electronic states, and on the coarse mesh, in our DFT code, 7 runs (269 to 270 atoms): 75 to 207 s each on one H100.", "single points in PBEsol, RPBE, optB86b-vdW, in our DFT code (269 atoms): 160 s on one H100.", "a search for single sites' forms with the learned potential PET-OMat-S 1.0, which only proposes structures, 2 runs (269 to 270 atoms): 364 to 2,452 s each on 4 vCPUs (Intel Xeon).", "r²SCAN relaxations of one site, in our DFT code, 2 runs (269 to 270 atoms): 1,309 to 1,953 s each on 8 vCPUs (AMD EPYC, Intel Xeon)."]}